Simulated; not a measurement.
{"formula": "MgZn2As2", "space_group": "P-3m1", "property": "band gap", "method": {"name": "HSE06, without phonons or spin–orbit coupling, but for the values that name the coupling", "program": "dft"}, "notes": ["HSE06's band edges were sought on its k-mesh, at points where the ground state's bands lie at or near their edges, and where its own levels pointed to a narrower gap. So a place that symmetry doesn't fix is usually taken from those bands, and is only rough.", "In our tests on 16 gaps under 4 eV, HSE06 with the coupling was 0.2 eV narrower than measured on average, and it can be 1 eV narrower in an ionic crystal.", "Coordinates of k are in the reciprocal axes of the conventional cell."], "values": {"band_gap_eV": 0.69, "gap_type": "indirect", "valence_top_at": "Γ", "conduction_bottom_at": "near k = (0.41, 0, 0.34)", "least_direct_gap_eV": 1.56, "least_direct_gap_at": "Γ", "band_gap_with_spin_orbit_eV": 0.6}, "structure": {"cell": {"a": 4.05, "c": 6.688}, "sites": [["Mg", "1a", 0, 0, 0], ["Zn", "2d", "1/3", "2/3", 0.3732], ["As", "2d", "1/3", "2/3", 0.7605]], "relaxed_in": "r²SCAN", "starting_structure": "a calculated one, made by putting other elements into a structure from the Materials Project or the Crystallography Open Database and relaxing it with the learned potential PET-OMat"}, "ground_state": {"method": "r²SCAN", "program": "dft", "energy_above_hull_meV_per_atom": 0, "band_gap_eV": 0.49, "magnetic_order": "none"}, "notes_on_the_results": {"notes": ["The gap with spin–orbit coupling is HSE06's, less the 0.09 eV that the coupling takes from the gap in r²SCAN on this structure."], "on_the_method": {"known_error": "In our tests on 27 semiconductors to which it gave under 1 eV, HSE06 missed the measured gap by 0.2 eV on average."}}, "run_times": {"this_property": ["HSE06 single point with band energies (5 atoms, 196 k-points, bands at 3 k-points): 13 s on 16 vCPUs (AMD EPYC).", "r²SCAN+SOC single point with band energies (5 atoms, 196 k-points, with a search for the band edges over many further k-points): 7 s on 16 vCPUs (AMD EPYC).", "Together these used 5.3 vCPU-minutes.", "Of these, the runs added for a study of the band edges with spin–orbit coupling (methods run: r²SCAN+SOC) used 1.9 vCPU-minutes.", "A calculation may also rest on runs that weren't added for it."]}}